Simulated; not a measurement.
{"formula": "HfNi3Pt4", "space_group": "I4/mmm", "property": "electric field gradients and quadrupole couplings", "method": {"name": "r²SCAN", "program": "our DFT code", "known_error": "These runs use our DFT code's usual PAW data, as the ground state did."}, "notes": ["The gradients are for atoms at rest. Vzz is the tensor's principal value of largest size. A coupling is the size of eQVzz/h, for the isotope's tabulated quadrupole moment Q (Stone, IAEA, INDC(NDS)-0833, 2021). A site's number counts its element's sites in the structure's order.", "Spin–orbit coupling is left out, which can move the gradients at and beside Hf and Pt. In our tests it moved some heavy elements' by next to nothing, and Bi's in Bi₂Se₃ by over half.", "We haven't compared a gradient at Pt with measurement, so the known error doesn't cover it.", "The gradients are those of the magnetic state, whose order, uneven filling of the orbitals or slight distortion can give a site a gradient or an asymmetry that the structure's symmetry forbids. Where it makes a site's atoms differ, the largest is given. An NQR line leaves out the hyperfine field of that order, which would split it.", "The remaining notes are on the crystal's structure and ground state.", "r²SCAN can give a metal moments that are too large, or that the real one lacks, and can choose the wrong order."], "caution": "Some of these results are doubtful; see the notes after them.", "values": {"sites": {"Hf": {"Vzz_1e21_V_per_m2": -11.2, "asymmetry": 0.0, "isotope": "177Hf", "quadrupole_coupling_size_MHz": 915, "highest_NQR_line_MHz": 196}, "Ni1": {"Vzz_1e21_V_per_m2": -1.11, "asymmetry": 0.0, "isotope": "61Ni", "quadrupole_coupling_size_MHz": 4.33, "highest_NQR_line_MHz": 2.17}, "Ni2": {"Vzz_1e21_V_per_m2": 5.64, "asymmetry": 0.0, "isotope": "61Ni", "quadrupole_coupling_size_MHz": 22.1, "highest_NQR_line_MHz": 11.1}, "Pt": {"Vzz_1e21_V_per_m2": 9.76, "asymmetry": 0.26, "Vzz_axis": "along c"}}}, "structure": {"cell": {"a": 3.9, "c": 14.869}, "sites": [["Hf", "2a", 0, 0, 0], ["Ni", "2b", 0, 0, 0.5], ["Ni", "4e", 0, 0, 0.2531], ["Pt", "8g", 0, 0.5, 0.1305]], "relaxed_in": "r²SCAN", "starting_structure": "a calculated one from the Alexandria database"}, "ground_state": {"method": "r²SCAN", "program": "our DFT code", "energy_above_hull_meV_per_atom": 94, "magnetic_order": "ferromagnetic", "kind_of_order_is_decided_in_this_method": false}, "notes_on_the_results": {"notes": ["By Löwdin's projections in our DFT code, Pt's d orbitals hold 8.99 electrons, and dxy + dx²−y² − (dxz + dyz)/2 − dz² is −0.04, with z along the axis of Vzz. These counts move charge from anions to cations, so they compare only between sites with like neighbours, and to about 0.03 electron. A positive imbalance makes Vzz more positive, but uneven p orbitals, which aren't counted, often outweigh it.", "The gradient at Pt is what is left of large parts that cancel.", "The gradient at Ni1 and Ni2 is less sure than the known error says. In our repeats of gradients over 0.3 × 10²¹ V/m² that passed our other checks, our DFT code's and VASP's sizes differed by over a quarter at 17 of 48 sites of Ni, against 4% of the sites of most other elements.", "At Hf, Ni1 and Ni2, a coarser mesh of k-points may change the gradient by up to a quarter, or by 0.04 × 10²¹ V/m² where it is small.", "The remaining notes are on the crystal's structure and ground state.", "The magnetic order is undecided, since the lowest states are too close to rank with confidence."]}, "run_times": {"this_property": ["Our DFT code, r²SCAN single point with electric field gradients (8 atoms, 3,888 k-points, spin-polarised): 67 s on 16 vCPUs (Intel Xeon).", "Our DFT code, r²SCAN single point with electric field gradients on a coarser k-mesh as a check (8 atoms, 1,728 k-points, spin-polarised): 2.0 min on 4 vCPUs (Intel Xeon).", "Our DFT code, r²SCAN single point (8 atoms, 1,152 k-points, spin-polarised): 36 s on 16 vCPUs (AMD EPYC).", "Together these used 35 vCPU-minutes."]}}